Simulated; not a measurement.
{"formula": "Fe", "space_group": "Im-3m", "property": "relaxed structure and ground state", "method": {"name": "OFR2", "program": "VASP 6.6.1", "in_general": "The crystal is relaxed with density functional theory in VASP, a plane-wave PAW code, using OFR2, a meta-GGA functional that takes the density's Laplacian in place of the orbitals' kinetic energy, with spin. DFT starts from a learned potential's guess (PET-MAD or PET-OMat) where that lies near the starting structure, and from the starting structure too where the guess goes far. A few collinear magnetic orders are tried wherever a moment survives, and the relaxation keeps the starting symmetry unless such an order lowers it. All this is at 0 K, for perfectly ordered crystals, without zero-point energy, spin–orbit coupling, a Hubbard U or long-range dispersion forces. VASP gives the energies, forces and stresses, and our own optimiser moves the atoms and the cell, with the stress corrected for the finite cutoff. In our tests 14 of 17 magnets with up to four atoms gave a result, for 4 to 38 core-hours each, and most larger ones hadn't after three hours on 16 CPUs. Its stress missed its energy's slope by enough to move the volumes of elemental H, Mn and Fe by 4 to 5%, and its forces on Zr were noisy by up to 0.08 eV/Å. Two elements that it doesn't take here converged in it to energies that seem too low by over 0.1 eV per atom, and a compound could do the same."}, "structure": {"cell": {"a": 2.797}, "sites": [["Fe", "2a", 0, 0, 0]], "relaxed_in": "OFR2", "starting_structure": "a measured one from the Crystallography Open Database", "before_relaxation": {"space_group": "Im-3m", "cell": {"a": 2.865}, "sites": [["Fe", "2a", 0, 0, 0]]}}, "values": {"volume_Å3_per_atom": 10.94, "density_g_per_cm3": 8.48, "formation_energy_eV_per_atom": 0.001, "band_gap_eV": 0.0, "magnetic_order": "ferromagnetic", "net_spin_moment_μB_per_formula_unit": 2.14, "largest_atomic_spin_moment_μB": 2.22}, "measured": ["Measured at 298 K: a = 2.865 Å (Zhang and Guyot, Physics and Chemistry of Minerals, 1999; COD 9006587). The relaxed volume is 7.0% smaller."], "notes_on_the_results": {"notes": ["Relaxed Fe: space group Im-3m, 1 atom in the primitive cell, 10.94 Å³ per atom, 8.48 g/cm³", "Neighbours: Fe has 14 Fe (8 at 2.42 and 6 at 2.80 Å).", "Formation energy: 0.001 eV per atom, from ferromagnetic bcc Fe (space group Im-3m).", "Magnetism: ferromagnetic, with a net moment of 2.14 μB per formula unit (μ₀M = 2.280 T). The moments within atomic spheres, whose radii are about 0.4 of each atom's shortest bond and so grow with it, are Fe 2.22 μB.", "This is the lowest state found from nine collinear starts. On the structure relaxed from parallel spins, rougher runs with fewer k-points give the states these energies in meV per Fe, by the share of Fe–Fe pairs that are opposed: parallel, 0; 1/4 at 2.42 Å and 1/3 at 2.79 Å, +92; half at 2.42 Å and 1/3 at 2.79 Å, +192; half at 2.42 Å and all at 2.79 Å, +193; half at 2.42 Å and 2/3 at 2.79 Å, +225; all at 2.42 Å and none at 2.79 Å (1.4 μB on Fe), +496. One opposed order ends in a cell of another shape, which differs from this one by a strain of up to 20%, and lies 135 meV per Fe above this state. That isn't a coupling of the spins, so the list's differences are counted instead. An order that turns over less often, as with two layers up and two down, or unevenly, as with one spin in four, lies closer to parallel spins, at +81 meV per Fe with the full k-points, but isn't counted as the best other state. The list leaves out the state without moments, which lies at +636.", "Band gap (OFR2): none, so it is a metal. The density of states at the Fermi level, averaged over about 0.1 eV, is 0.88 per eV per atom. Its spin polarisation is 53%, in favour of the majority spin."]}, "run_times": {"this_calculation": ["VASP, OFR2 single point, 11 runs (light settings): from 16 s (1 atom, 16×16×16 k-mesh) to 4.3 min (4 atoms, 1,024 k-points, spin-polarised) on 4 vCPUs (AMD EPYC), summing to 16 min.", "The learned potential PET-OMat, finite-difference Hessian to precondition DFT's relaxation, 7 runs: from 8 s (1 atom) to 13 s (2 atoms) on 4 vCPUs (Intel Xeon), summing to 68 s.", "VASP, OFR2 relaxation (1 atom, 16×16×16 k-mesh, spin-polarised, 3 steps): 1.8 min on 4 vCPUs (AMD EPYC).", "VASP, OFR2 relaxation, 5 runs (spin-polarised): from 2.1 min (1 atom, 22×22×22 k-mesh, 3 steps) to 16 min (2 atoms, 4,840 k-points, 3 steps) on 16 vCPUs, summing to 37 min.", "VASP, OFR2 relaxation (4 atoms, 2,592 k-points, spin-polarised, 4 steps): 13 min on 32 vCPUs (Intel Xeon).", "VASP, OFR2 single point with band energies (1 atom, 22×22×22 k-mesh, bands at 331 k-points, spin-polarised): 2.7 min on 4 vCPUs (AMD EPYC).", "Together these used 18 vCPU-hours."]}}